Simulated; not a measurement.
{"fragment": "SiCl", "formula": "SiCl", "covered_by": "N*, 20 in the cell, or 14.8 a nm²", "face": "Mo₃Si(110)", "about": "Part of a network of reactions for the thermal atomic layer deposition of Mo3Si on itself. The slab was cut from the crystal at rev-vdW-DF2's lattice (a = 4.891 Å), and is 6.7 Å thick, with its lowest 44% of atoms held and Si outermost. In rev-vdW-DF2 it had the lowest surface energy of 15 endings of 5 low-index faces that aren't polar, each in its smallest cell, at chemical potentials midway between those of the film's equilibria with its two neighbouring solids. In rev-vdW-DF2's tests of this slab with Cl, CO and an adatom, a finer k-mesh than the energies' moved an energy of adsorption by up to 0.008 eV (0.5%), a wider cell (where the site was the same) by 0.005 eV (0.3%), and more held layers by 0.05 eV (3.1%), where the percentages are of those energies' mean size.", "method": "Plane-wave PAW DFT in our DFT code. rev-vdW-DF2 made the structures and vibrations, from starts that learned potentials proposed, and r²SCAN+rVV10, optB88-vdW and RPBE are single points on those structures. optB88-vdW is close kin to rev-vdW-DF2, so their agreement shows little. RPBE has no dispersion, so it binds large fragments too weakly, to the slab and to each other. A star marks what is adsorbed. Energies are electronic, with no zero-point energy unless they say so. PET-MAD ran with D3 dispersion. The slab is Mo48Si24, with its lowest 32 atoms held, in a cell of 1.35 nm² by 22.5 Å, with a dipole correction. Its k-mesh is 2×2 shifted for structures and 3×3 shifted for energies, which are extrapolated from a Gaussian smearing of 0.2 eV. Each energy had a search for lower electronic states. rev-vdW-DF2's also tested for a magnet, and the other methods have spin only where it found one. In a bond or a structure the slab's atoms are marked (s) and the layer's (l), and z is from the slab's highest atom under the layer alone. Atoms count as bonded within 1.22 times the sum of their covalent radii plus 0.1 Å, and hollows of different stacking aren't told apart. Wavenumbers are with the slab held still, so by the reduced mass the stretch of a bond to one of its atoms is too low, by up to about half where that atom is much the lighter. The layer is held still too, so the stretch of a heavy atom's bond to one of its light atoms can be several times too low. The layer's copies are spectators, and whatever the equation names is added to them. Every structure has that same count, which stay whole on the slab but are arranged anew, and its energy is taken against the layer alone, as its own search arranged it, which needn't be the lowest way. What is added can squeeze the spectators into the rest of a small cell, which can cost more than on a wide face at this coverage. Only a metal atom that is added, bare or in a complex, may bond to spectators, and not if one of its ligands is their like. Any other bond to one counts as another species, and so as another step. Whether such a layer would form, or last at a process's temperature, isn't tested here.", "the_layer_alone_in_rev-vdW-DF2": {"copies_by_their_bonds": {"N to 2 Mo and 2 Si": 5, "N to 1 Mo and 1 Si": 5, "N to 4 Mo": 3, "N to 2 Mo and 1 Si": 2, "N to 4 Mo and 1 Si": 2, "N to 3 Mo and 1 Si": 2, "N to 1 Mo and 2 Si": 1}, "copies_under_a_slab_atom": 4, "it_rebuilds_the_face": "It moves atoms of the slab by up to about 1.5 Å."}, "known_errors": ["Against 9 binding energies of H, O and small molecules on Ru, Rh and Ir, derived from measurements, the mean absolute error was 0.33 eV (29% of the mean size) in rev-vdW-DF2, 0.49 (43%) in r²SCAN+rVV10, 0.33 (29%) in optB88-vdW and 0.29 (25%) in RPBE. In rev-vdW-DF2, all of them were too strong. RPBE's error is mostly that of NH₃ and two alkanes, which it binds too weakly or not at all. In rev-vdW-DF2, 7 differences between them of over 0.2 eV (0.61 on average) were 25% off, and 100% had the right sign. So rev-vdW-DF2 missed our pass mark (0.2 eV and 25%, with differences under 50% off and 85% right in sign). Trends between faces are barely tested. No measured case had a halogen, a precursor or a large ligand, or was on Mo or a compound.", "That check is of clean faces. Among spectators only two values were checked, water's binding among O on Ru and CO's barrier to burning among O on Rh (with 0.44 of a layer, against the measured 0.5), and the mean absolute error was 0.18 eV (20% of the mean size) in rev-vdW-DF2, 0.33 (37%) in r²SCAN+rVV10, 0.18 (21%) in optB88-vdW and 0.27 (30%) in RPBE. These are too few for a pass.", "A lower arrangement may exist. A fragment that is no step's reactant has seldom had such a start.", "Of 161 random states and tops on covered faces, a search twice as long from another seed found one lower by over 0.1 eV for 29 (18%), by 1.12 eV at most, and only a higher one for 25. It found one for 1 of the 2 that had none.", "In 14 random cases with no spin in the narrower cells, VASP's r²SCAN+rVV10 gave the saddles' heights over their two ends within 0.008 eV of this program's on average (1.0% of their mean size), and 0.04 eV at worst."], "search": "The learned potential PET-MAD relaxed 120 starts, and then 64 changes to the lowest. Some were set aside, as two spectators came within bonding distance (56 starts); it bonded to a spectator (40 starts); one of the slab's atoms left its site (5 starts); it broke up (4 starts). Another learned potential relaxed the lowest again. DFT relaxed 5 of the proposed structures.", "reaction": "SiH4(g) + HCl(g) → SiCl* + 2.5 H2(g)", "its_energy_eV": {"covered": {"r²SCAN+rVV10": -1.14, "optB88-vdW": -1.09, "RPBE": 0.32, "signs": "differ, but only by RPBE's"}, "clean": {"rev-vdW-DF2": -1.5, "r²SCAN+rVV10": -1.52, "optB88-vdW": -1.42, "RPBE": -1.09}}, "rise_from_the_clean_face_eV": {"r²SCAN+rVV10": 0.39, "optB88-vdW": 0.34, "RPBE": 1.41, "signs": "agree"}, "in_rev-vdW-DF2": {"bonded": "Si to 1 Mo and 1 Si; Cl to 1 Mo", "bonded_on_the_clean_face": "Si to 2 Mo and 2 Si", "bonds_to_the_slab_Å": {"Si1–Si(s)": [2.4], "Si1–Mo(s)": [2.53], "Cl2–Mo(s)": [2.53]}, "own_bonds_Å": {"Si1–Cl2": 2.24}, "bader_charge_e": -0.1, "bader_charges_e": {"Si1": 0.56, "Cl2": -0.65}, "work_function_eV": {"the_layer_alone": 5.44, "with_it": 5.1}, "wavenumbers_cm-1": "100 126 199 216 255 345", "to_the_nearest_spectators_Å": ["Si1–N(l) 2.79", "Cl2–N(l) 3.03", "Cl2–N(l) 3.05"], "structure_Å": "Si1 0.00 0.00 0.81; Cl2 -2.21 -0.26 1.07; Mo(s) 0.67 -0.20 -1.63; Si(s) -0.09 2.08 -0.38; Mo(s) -2.67 -0.96 -1.31; N(l) 2.47 0.50 -0.39; N(l) -2.78 -2.88 -0.34; N(l) -2.66 0.94 -1.70"}, "doubts": ["Some of these results are doubtful; see the notes after them."], "notes_on_the_results": {"doubts": ["SiCl*, with the layer, moves an atom of the slab by about 1.45 Å, so it doesn't simply lie on the face as that was cut.", "In rev-vdW-DF2 2 of 5 starts of SiCl* didn't stay as they were. The lowest of those bonded to a spectator, or changed or pushed off one, 1.44 eV below the given state, which may be short-lived."]}, "run_times": ["a search for a fragment's layers with the learned potential PET-MAD (100 atoms): 3,204 s on 16 vCPUs (AMD EPYC).", "anneals by molecular dynamics, and relaxations with a learned potential, and not DFT (92 atoms): 135 s on one shared H100.", "relaxations with a learned potential, and not DFT, 2 runs (92 to 94 atoms): 2 s each on one shared H100.", "rev-vdW-DF2 relaxation of a slab in our DFT code, 10 runs (92 to 94 atoms): 87 to 265 s each on 16 vCPUs (AMD EPYC, Intel Xeon).", "rev-vdW-DF2 single point on a slab in our DFT code, with a search for lower electronic states, 3 runs (92 to 94 atoms): 28 to 516 s each on 16 vCPUs (AMD EPYC).", "a search for a fragment's poses with the learned potential PET-MAD (74 atoms): 114 s on 16 vCPUs (AMD EPYC).", "a search for a fragment's poses among spectators with the learned potential PET-MAD (94 atoms): 717 s on 16 vCPUs (Intel Xeon).", "a search for spectators' places around a held fragment with the learned potential PET-MAD (94 atoms): 406 s on 16 vCPUs (AMD EPYC).", "r²SCAN+rVV10 single point on a slab in our DFT code, with a search for lower electronic states, 2 runs (92 to 94 atoms): 301 to 557 s each on 16 vCPUs (AMD EPYC, Intel Xeon).", "optB88-vdW single point on a slab in our DFT code, with a search for lower electronic states, 2 runs (92 to 94 atoms): 67 to 134 s each on 16 vCPUs (AMD EPYC, Intel Xeon).", "RPBE single point on a slab in our DFT code, with a search for lower electronic states, 2 runs (92 to 94 atoms): 54 to 71 s each on 16 vCPUs (AMD EPYC).", "rev-vdW-DF2 force constants of an adsorbate by finite differences in our DFT code (94 atoms): 240 s on 16 vCPUs (Intel Xeon)."]}